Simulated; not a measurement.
{"series": "on several surfaces: first Al(NMe₂)₃ monomer binds at X–H and loses NMe₂ as HNMe₂; and in this step the grafted group loses NMe₂ as HNMe₂ to another X–H", "what_changes": "the surface", "about": "These values are gathered from the members' own records, and the series may have further members that aren't given here. A pair of members is compared in the methods that have both. The methods disagree on it if two put it in opposite orders, each by more than any stated margin, and it's otherwise too close to tell if one is within that margin. Signs are counted likewise. A percentage is null where the mean size is within the margin. Agreement between methods doesn't show that they're right.", "quantities": [{"quantity": "the barrier from the lowest earlier minimum on the surface to the saddle, in eV", "methods_and_checks": ["Plane-wave PAW DFT on slabs in VASP 6.6.1, with no zero-point terms. A learned potential proposed the structures, r²SCAN+rVV10 converged them, and any other method is a single point on those. This sort of step missed our check against measurements. Against 4 measured apparent activation energies, of silanes with silica's OH and of water with Al–CH₃, with zero-point terms added, r²SCAN+rVV10 was off by 0.27 eV on average (31% of their mean size), and too low in 2. On the same structures the error was 0.26 eV (30%) in HSE06-D3(BJ), 0.28 eV (33%) in rev-vdW-DF2, 0.48 eV (56%) in RPBE. Of 5 differences over 0.3 eV between those cases, r²SCAN+rVV10 had the right sign in 3, and was off by 0.45 eV (55%) on average. One reference was measured in supercritical CO₂, and one is our slope through two measured rates. No barrier of a metal precursor, or on a nitride, was checked. As a rough test of energies, one molecule's ligand exchanges in r²SCAN+rVV10 released this share of a whole cycle's measured heat, which includes the film's condensation: 72% for Al₂O₃. These checks, and any counts of repeated searches, are from calculations in our DFT code, another code. On our DFT code's structures for 81 cases, VASP's barriers and energies differed from that code's by a mean 0.016 eV in r²SCAN+rVV10 (1.4% of their mean size), by 0.009 eV or less in HSE06-D3(BJ) and RPBE (under 1%), and by 0.031 eV in rev-vdW-DF2 (3%). In the 38 quickest of 64 cases that were repeated whole, r²SCAN+rVV10's values differed by a median 0.013 eV (1%). But three of those searches ended with another path or site, and had values up to fourfold, or 1.5 eV, apart. RPBE has no dispersion term, so can put a state that dispersion binds, as it does a large adsorbed molecule, far too high. The methods' agreement is therefore also counted without it."], "members": [{"member": "amorphous SiO₂ with 4.1 OH per nm²", "note": "Its own record lists a doubt. Its step draws two distant sites together, and its energies may be far lower at a closer pair. Its first exchange was kept to paired silanols, and so may be at another site than that exchange's own record has. Its largest rise ends at a product far above its lowest. It lies at whichever site of one amorphous patch its own search chose, so a difference from another member can be that of their sites.", "r²SCAN+rVV10": 0.2, "HSE06-D3(BJ)": 0.24, "rev-vdW-DF2": 0.17, "RPBE": 0.37}, {"member": "hydroxylated α-Al₂O₃(0001), with 15.3 bridging OH per nm²", "note": "Its own record lists a doubt. Its largest rise ends at a product far above its lowest.", "r²SCAN+rVV10": 0.26, "HSE06-D3(BJ)": 0.3, "rev-vdW-DF2": 0.23, "RPBE": 0.29}], "agreement": {"margin": 0.03, "all methods but RPBE": {"on_each_member's_sign": {"agree": 2, "disagree": 0}, "on_each_pair's_order": {"agree": 1, "disagree": 0}}, "all methods": {"on_each_member's_sign": {"agree": 2, "disagree": 0}, "on_each_pair's_order": {"agree": 0, "disagree": 1}}, "HSE06-D3(BJ) against r²SCAN+rVV10": {"on_each_member's_sign": {"agree": 2, "disagree": 0}, "on_each_pair's_order": {"agree": 1, "disagree": 0}, "mean_difference": 0.04, "mean_absolute_difference_as_percent_of_the_mean_size": 17.4, "mean_absolute_difference_in_changes_between_members_as_percent_of_their_mean_size": 0.0}, "rev-vdW-DF2 against r²SCAN+rVV10": {"on_each_member's_sign": {"agree": 2, "disagree": 0}, "on_each_pair's_order": {"agree": 1, "disagree": 0}, "mean_difference": -0.03, "mean_absolute_difference_as_percent_of_the_mean_size": 13.0, "mean_absolute_difference_in_changes_between_members_as_percent_of_their_mean_size": 0.0}, "RPBE against r²SCAN+rVV10": {"on_each_member's_sign": {"agree": 2, "disagree": 0}, "on_each_pair's_order": {"agree": 0, "disagree": 1}, "mean_difference": 0.1, "mean_absolute_difference_as_percent_of_the_mean_size": 43.5, "mean_absolute_difference_in_changes_between_members_as_percent_of_their_mean_size": 233.3}}}, {"quantity": "the largest rise on the whole way from the reactants to the products, any desorption included, in eV", "methods_and_checks": ["Plane-wave PAW DFT on slabs in VASP 6.6.1, with no zero-point terms. A learned potential proposed the structures, r²SCAN+rVV10 converged them, and any other method is a single point on those. This sort of step missed our check against measurements. Against 4 measured apparent activation energies, of silanes with silica's OH and of water with Al–CH₃, with zero-point terms added, r²SCAN+rVV10 was off by 0.27 eV on average (31% of their mean size), and too low in 2. On the same structures the error was 0.26 eV (30%) in HSE06-D3(BJ), 0.28 eV (33%) in rev-vdW-DF2, 0.48 eV (56%) in RPBE. Of 5 differences over 0.3 eV between those cases, r²SCAN+rVV10 had the right sign in 3, and was off by 0.45 eV (55%) on average. One reference was measured in supercritical CO₂, and one is our slope through two measured rates. No barrier of a metal precursor, or on a nitride, was checked. As a rough test of energies, one molecule's ligand exchanges in r²SCAN+rVV10 released this share of a whole cycle's measured heat, which includes the film's condensation: 72% for Al₂O₃. These checks, and any counts of repeated searches, are from calculations in our DFT code, another code. On our DFT code's structures for 81 cases, VASP's barriers and energies differed from that code's by a mean 0.016 eV in r²SCAN+rVV10 (1.4% of their mean size), by 0.009 eV or less in HSE06-D3(BJ) and RPBE (under 1%), and by 0.031 eV in rev-vdW-DF2 (3%). In the 38 quickest of 64 cases that were repeated whole, r²SCAN+rVV10's values differed by a median 0.013 eV (1%). But three of those searches ended with another path or site, and had values up to fourfold, or 1.5 eV, apart. RPBE has no dispersion term, so can put a state that dispersion binds, as it does a large adsorbed molecule, far too high. The methods' agreement is therefore also counted without it."], "members": [{"member": "amorphous SiO₂ with 4.1 OH per nm²", "note": "Its own record lists a doubt. Its step draws two distant sites together, and its energies may be far lower at a closer pair. Its first exchange was kept to paired silanols, and so may be at another site than that exchange's own record has. Its largest rise ends at a product far above its lowest. It lies at whichever site of one amorphous patch its own search chose, so a difference from another member can be that of their sites.", "r²SCAN+rVV10": 1.89, "HSE06-D3(BJ)": 1.86, "rev-vdW-DF2": 1.69, "RPBE": 1.1}, {"member": "hydroxylated α-Al₂O₃(0001), with 15.3 bridging OH per nm²", "note": "Its own record lists a doubt. Its largest rise ends at a product far above its lowest.", "r²SCAN+rVV10": 0.82, "HSE06-D3(BJ)": 0.74, "rev-vdW-DF2": 0.75, "RPBE": 0.29}], "agreement": {"margin": 0.03, "all methods but RPBE": {"on_each_member's_sign": {"agree": 2, "disagree": 0}, "on_each_pair's_order": {"agree": 1, "disagree": 0}}, "all methods": {"on_each_member's_sign": {"agree": 2, "disagree": 0}, "on_each_pair's_order": {"agree": 1, "disagree": 0}}, "HSE06-D3(BJ) against r²SCAN+rVV10": {"on_each_member's_sign": {"agree": 2, "disagree": 0}, "on_each_pair's_order": {"agree": 1, "disagree": 0}, "mean_difference": -0.055, "mean_absolute_difference_as_percent_of_the_mean_size": 4.1, "mean_absolute_difference_in_changes_between_members_as_percent_of_their_mean_size": 4.7}, "rev-vdW-DF2 against r²SCAN+rVV10": {"on_each_member's_sign": {"agree": 2, "disagree": 0}, "on_each_pair's_order": {"agree": 1, "disagree": 0}, "mean_difference": -0.135, "mean_absolute_difference_as_percent_of_the_mean_size": 10.0, "mean_absolute_difference_in_changes_between_members_as_percent_of_their_mean_size": 12.1}, "RPBE against r²SCAN+rVV10": {"on_each_member's_sign": {"agree": 2, "disagree": 0}, "on_each_pair's_order": {"agree": 1, "disagree": 0}, "mean_difference": -0.66, "mean_absolute_difference_as_percent_of_the_mean_size": 48.7, "mean_absolute_difference_in_changes_between_members_as_percent_of_their_mean_size": 24.3}}}, {"quantity": "the reaction energy, in eV", "methods_and_checks": ["Plane-wave PAW DFT on slabs in VASP 6.6.1, with no zero-point terms. A learned potential proposed the structures, r²SCAN+rVV10 converged them, and any other method is a single point on those. This sort of step missed our check against measurements. Against 4 measured apparent activation energies, of silanes with silica's OH and of water with Al–CH₃, with zero-point terms added, r²SCAN+rVV10 was off by 0.27 eV on average (31% of their mean size), and too low in 2. On the same structures the error was 0.26 eV (30%) in HSE06-D3(BJ), 0.28 eV (33%) in rev-vdW-DF2, 0.48 eV (56%) in RPBE. Of 5 differences over 0.3 eV between those cases, r²SCAN+rVV10 had the right sign in 3, and was off by 0.45 eV (55%) on average. One reference was measured in supercritical CO₂, and one is our slope through two measured rates. No barrier of a metal precursor, or on a nitride, was checked. As a rough test of energies, one molecule's ligand exchanges in r²SCAN+rVV10 released this share of a whole cycle's measured heat, which includes the film's condensation: 72% for Al₂O₃. These checks, and any counts of repeated searches, are from calculations in our DFT code, another code. On our DFT code's structures for 81 cases, VASP's barriers and energies differed from that code's by a mean 0.016 eV in r²SCAN+rVV10 (1.4% of their mean size), by 0.009 eV or less in HSE06-D3(BJ) and RPBE (under 1%), and by 0.031 eV in rev-vdW-DF2 (3%). In the 38 quickest of 64 cases that were repeated whole, r²SCAN+rVV10's values differed by a median 0.013 eV (1%). But three of those searches ended with another path or site, and had values up to fourfold, or 1.5 eV, apart. RPBE has no dispersion term, so can put a state that dispersion binds, as it does a large adsorbed molecule, far too high. The methods' agreement is therefore also counted without it."], "members": [{"member": "amorphous SiO₂ with 4.1 OH per nm²", "note": "Its own record lists a doubt. Its step draws two distant sites together, and its energies may be far lower at a closer pair. Its first exchange was kept to paired silanols, and so may be at another site than that exchange's own record has. Its largest rise ends at a product far above its lowest. It lies at whichever site of one amorphous patch its own search chose, so a difference from another member can be that of their sites.", "r²SCAN+rVV10": 0.7, "HSE06-D3(BJ)": 0.59, "rev-vdW-DF2": 0.63, "RPBE": -0.3}, {"member": "hydroxylated α-Al₂O₃(0001), with 15.3 bridging OH per nm²", "note": "Its own record lists a doubt. Its largest rise ends at a product far above its lowest.", "r²SCAN+rVV10": -0.39, "HSE06-D3(BJ)": -0.38, "rev-vdW-DF2": -0.33, "RPBE": -1.15}], "agreement": {"margin": 0.03, "all methods but RPBE": {"on_each_member's_sign": {"agree": 2, "disagree": 0}, "on_each_pair's_order": {"agree": 1, "disagree": 0}}, "all methods": {"on_each_member's_sign": {"agree": 1, "disagree": 1}, "on_each_pair's_order": {"agree": 1, "disagree": 0}}, "HSE06-D3(BJ) against r²SCAN+rVV10": {"on_each_member's_sign": {"agree": 2, "disagree": 0}, "on_each_pair's_order": {"agree": 1, "disagree": 0}, "mean_difference": -0.05, "mean_absolute_difference_as_percent_of_the_mean_size": 11.0, "mean_absolute_difference_in_changes_between_members_as_percent_of_their_mean_size": 11.0}, "rev-vdW-DF2 against r²SCAN+rVV10": {"on_each_member's_sign": {"agree": 2, "disagree": 0}, "on_each_pair's_order": {"agree": 1, "disagree": 0}, "mean_difference": -0.005, "mean_absolute_difference_as_percent_of_the_mean_size": 11.9, "mean_absolute_difference_in_changes_between_members_as_percent_of_their_mean_size": 11.9}, "RPBE against r²SCAN+rVV10": {"on_each_member's_sign": {"agree": 1, "disagree": 1}, "on_each_pair's_order": {"agree": 1, "disagree": 0}, "mean_difference": -0.88, "mean_absolute_difference_as_percent_of_the_mean_size": 161.5, "mean_absolute_difference_in_changes_between_members_as_percent_of_their_mean_size": 22.0}}}]}